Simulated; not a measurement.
{"series": "Core levels of the products of the adsorption of SiMe3Cl on bare silicides and aluminides", "what_changes": "the compound", "about": "These values are gathered from the members' own records, and the series may have further members that aren't given here. A pair of members is compared in the methods that have both. The methods disagree on it if two put it in opposite orders, each by more than any stated margin, and it's otherwise too close to tell if one is within that margin. Signs are counted likewise. A percentage is null where the mean size is within the margin. Agreement between methods doesn't show that they're right.", "quantities": [{"quantity": "Si 2p3/2 binding energy from the Fermi level, in eV", "methods_and_checks": ["Plane-wave PAW DFT in VASP 6.6.1, as the difference of total energies with and without a core hole, corrected on a surface for the hole's periodic images. Each functional takes the same structure, which r²SCAN+rVV10 in our DFT code relaxed, mostly from a learned potential's proposal. Each element's binding energies are tied to one measured line, so the functionals' agreement on their size shows little, and it's their changes between members that test them. The runs have a frozen core, and on our test molecules r²SCAN's 2p shifts of Al, Si, P and S were on average 6 to 7% larger than all-electron PySCF's, by up to 0.6 eV, and some metals' were off by as large a share or more. A small shift whose initial- and final-state parts nearly cancel can be off by a larger one. A member with unlike atoms of an element gives the sort that its note names. Unless the quantity names an element, that atom can be of another element from one member to the next, as the one that binds comes first. Outside metals each face has its own zero, its vacuum level, so a change of binding energy between faces includes that of their potentials, and spectra wouldn't show it as it stands. Members can differ in their site and coverage, and their own records have the known errors."], "members": [{"member": "bare C54-TiSi₂(001)", "note": "2p3/2 of Si in C3H9Si, bonded to 3 C, and to Si of the surface; its sort is unchecked against measurements", "r²SCAN": 100.08, "RPBE": 100.07, "PBEsol": 100.11}, {"member": "bare NiSi(010), in the setting Pnma, whose b is the shortest axis", "note": "2p3/2 of Si in C3H9Si, bonded to 3 C, and to Si of the surface; its sort is unchecked against measurements", "r²SCAN": 99.43, "RPBE": 99.47, "PBEsol": 99.49}, {"member": "bare RuAl(110)", "note": "2p3/2 of Si in C2H6Si, bonded to 2 C, and to 2 Ru of the surface; its sort is unchecked against measurements", "r²SCAN": 99.08, "RPBE": 99.17, "PBEsol": 99.24}], "agreement": {"margin": 0.1, "all methods": {"on_each_member's_sign": {"agree": 3, "disagree": 0}, "on_each_pair's_order": {"agree": 3, "disagree": 0}}, "RPBE against r²SCAN": {"on_each_member's_sign": {"agree": 3, "disagree": 0}, "on_each_pair's_order": {"agree": 3, "disagree": 0}, "mean_difference": 0.04, "mean_absolute_difference_as_percent_of_the_mean_size": 0.0, "mean_absolute_difference_in_changes_between_members_as_percent_of_their_mean_size": 10.0}, "PBEsol against r²SCAN": {"on_each_member's_sign": {"agree": 3, "disagree": 0}, "on_each_pair's_order": {"agree": 3, "disagree": 0}, "mean_difference": 0.0833, "mean_absolute_difference_as_percent_of_the_mean_size": 0.1, "mean_absolute_difference_in_changes_between_members_as_percent_of_their_mean_size": 13.0}}}, {"quantity": "shift from free SiMe3Cl's Si bonded to 3 C and Cl, in eV", "methods_and_checks": ["Plane-wave PAW DFT in VASP 6.6.1, as the difference of total energies with and without a core hole, corrected on a surface for the hole's periodic images. Each functional takes the same structure, which r²SCAN+rVV10 in our DFT code relaxed, mostly from a learned potential's proposal. Each element's binding energies are tied to one measured line, so the functionals' agreement on their size shows little, and it's their changes between members that test them. The runs have a frozen core, and on our test molecules r²SCAN's 2p shifts of Al, Si, P and S were on average 6 to 7% larger than all-electron PySCF's, by up to 0.6 eV, and some metals' were off by as large a share or more. A small shift whose initial- and final-state parts nearly cancel can be off by a larger one. A member with unlike atoms of an element gives the sort that its note names. Unless the quantity names an element, that atom can be of another element from one member to the next, as the one that binds comes first. Outside metals each face has its own zero, its vacuum level, so a change of binding energy between faces includes that of their potentials, and spectra wouldn't show it as it stands. Members can differ in their site and coverage, and their own records have the known errors."], "members": [{"member": "bare C54-TiSi₂(001)", "note": "2p3/2 of Si in C3H9Si, bonded to 3 C, and to Si of the surface; counted from free SiMe3Cl's Si bonded to 3 C and Cl; its sort is unchecked against measurements", "r²SCAN": -3.08, "RPBE": -3.07, "PBEsol": -2.94}, {"member": "bare NiSi(010), in the setting Pnma, whose b is the shortest axis", "note": "2p3/2 of Si in C3H9Si, bonded to 3 C, and to Si of the surface; counted from free SiMe3Cl's Si bonded to 3 C and Cl; its sort is unchecked against measurements", "r²SCAN": -2.77, "RPBE": -2.8, "PBEsol": -2.67}, {"member": "bare RuAl(110)", "note": "2p3/2 of Si in C2H6Si, bonded to 2 C, and to 2 Ru of the surface; counted from free SiMe3Cl's Si bonded to 3 C and Cl; its sort is unchecked against measurements", "r²SCAN": -3.09, "RPBE": -3.06, "PBEsol": -2.85}], "agreement": {"margin": 0.1, "all methods": {"on_each_member's_sign": {"agree": 3, "disagree": 0}, "on_each_pair's_order": {"agree": 2, "disagree": 0, "too_close_to_tell": 1}}, "RPBE against r²SCAN": {"on_each_member's_sign": {"agree": 3, "disagree": 0}, "on_each_pair's_order": {"agree": 2, "disagree": 0, "too_close_to_tell": 1}, "mean_difference": 0.00333, "mean_absolute_difference_as_percent_of_the_mean_size": 0.8, "mean_absolute_difference_in_changes_between_members_as_percent_of_their_mean_size": 18.7}, "PBEsol against r²SCAN": {"on_each_member's_sign": {"agree": 3, "disagree": 0}, "on_each_pair's_order": {"agree": 2, "disagree": 0, "too_close_to_tell": 1}, "mean_difference": 0.16, "mean_absolute_difference_as_percent_of_the_mean_size": 5.4, "mean_absolute_difference_in_changes_between_members_as_percent_of_their_mean_size": 43.7}}}, {"quantity": "Cl 2p3/2 binding energy from the Fermi level, in eV", "methods_and_checks": ["Plane-wave PAW DFT in VASP 6.6.1, as the difference of total energies with and without a core hole, corrected on a surface for the hole's periodic images. Each functional takes the same structure, which r²SCAN+rVV10 in our DFT code relaxed, mostly from a learned potential's proposal. Each element's binding energies are tied to one measured line, so the functionals' agreement on their size shows little, and it's their changes between members that test them. The runs have a frozen core, and on our test molecules r²SCAN's 2p shifts of Al, Si, P and S were on average 6 to 7% larger than all-electron PySCF's, by up to 0.6 eV, and some metals' were off by as large a share or more. A small shift whose initial- and final-state parts nearly cancel can be off by a larger one. A member with unlike atoms of an element gives the sort that its note names. Unless the quantity names an element, that atom can be of another element from one member to the next, as the one that binds comes first. Outside metals each face has its own zero, its vacuum level, so a change of binding energy between faces includes that of their potentials, and spectra wouldn't show it as it stands. Members can differ in their site and coverage, and their own records have the known errors."], "members": [{"member": "bare C54-TiSi₂(001)", "note": "2p3/2 of Cl, bonded to Ti of the surface; its sort is unchecked against measurements", "r²SCAN": 198.16, "RPBE": 198.17, "PBEsol": 198.21}, {"member": "bare NiSi(010), in the setting Pnma, whose b is the shortest axis", "note": "2p3/2 of Cl, bonded to Si of the surface; its sort is unchecked against measurements", "r²SCAN": 198.69, "RPBE": 198.68, "PBEsol": 198.7}, {"member": "bare RuAl(110)", "note": "2p3/2 of Cl, bonded to 2 Ru and Al of the surface; its sort is unchecked against measurements", "r²SCAN": 198.84, "RPBE": 198.89, "PBEsol": 198.95}], "agreement": {"margin": 0.1, "all methods": {"on_each_member's_sign": {"agree": 3, "disagree": 0}, "on_each_pair's_order": {"agree": 3, "disagree": 0}}, "RPBE against r²SCAN": {"on_each_member's_sign": {"agree": 3, "disagree": 0}, "on_each_pair's_order": {"agree": 3, "disagree": 0}, "mean_difference": 0.0167, "mean_absolute_difference_as_percent_of_the_mean_size": 0.0, "mean_absolute_difference_in_changes_between_members_as_percent_of_their_mean_size": 8.8}, "PBEsol against r²SCAN": {"on_each_member's_sign": {"agree": 3, "disagree": 0}, "on_each_pair's_order": {"agree": 3, "disagree": 0}, "mean_difference": 0.0567, "mean_absolute_difference_as_percent_of_the_mean_size": 0.0, "mean_absolute_difference_in_changes_between_members_as_percent_of_their_mean_size": 14.7}}}, {"quantity": "shift from free SiMe3Cl's Cl bonded to Si, in eV", "methods_and_checks": ["Plane-wave PAW DFT in VASP 6.6.1, as the difference of total energies with and without a core hole, corrected on a surface for the hole's periodic images. Each functional takes the same structure, which r²SCAN+rVV10 in our DFT code relaxed, mostly from a learned potential's proposal. Each element's binding energies are tied to one measured line, so the functionals' agreement on their size shows little, and it's their changes between members that test them. The runs have a frozen core, and on our test molecules r²SCAN's 2p shifts of Al, Si, P and S were on average 6 to 7% larger than all-electron PySCF's, by up to 0.6 eV, and some metals' were off by as large a share or more. A small shift whose initial- and final-state parts nearly cancel can be off by a larger one. A member with unlike atoms of an element gives the sort that its note names. Unless the quantity names an element, that atom can be of another element from one member to the next, as the one that binds comes first. Outside metals each face has its own zero, its vacuum level, so a change of binding energy between faces includes that of their potentials, and spectra wouldn't show it as it stands. Members can differ in their site and coverage, and their own records have the known errors."], "members": [{"member": "bare C54-TiSi₂(001)", "note": "2p3/2 of Cl, bonded to Ti of the surface; counted from free SiMe3Cl's Cl bonded to Si; its sort is unchecked against measurements", "r²SCAN": -3.4, "RPBE": -3.43, "PBEsol": -3.27}, {"member": "bare NiSi(010), in the setting Pnma, whose b is the shortest axis", "note": "2p3/2 of Cl, bonded to Si of the surface; counted from free SiMe3Cl's Cl bonded to Si; its sort is unchecked against measurements", "r²SCAN": -1.91, "RPBE": -2.04, "PBEsol": -1.89}, {"member": "bare RuAl(110)", "note": "2p3/2 of Cl, bonded to 2 Ru and Al of the surface; counted from free SiMe3Cl's Cl bonded to Si; its sort is unchecked against measurements", "r²SCAN": -1.74, "RPBE": -1.79, "PBEsol": -1.57}], "agreement": {"margin": 0.1, "all methods": {"on_each_member's_sign": {"agree": 3, "disagree": 0}, "on_each_pair's_order": {"agree": 3, "disagree": 0}}, "RPBE against r²SCAN": {"on_each_member's_sign": {"agree": 3, "disagree": 0}, "on_each_pair's_order": {"agree": 3, "disagree": 0}, "mean_difference": -0.07, "mean_absolute_difference_as_percent_of_the_mean_size": 3.0, "mean_absolute_difference_in_changes_between_members_as_percent_of_their_mean_size": 6.0}, "PBEsol against r²SCAN": {"on_each_member's_sign": {"agree": 3, "disagree": 0}, "on_each_pair's_order": {"agree": 3, "disagree": 0}, "mean_difference": 0.107, "mean_absolute_difference_as_percent_of_the_mean_size": 4.5, "mean_absolute_difference_in_changes_between_members_as_percent_of_their_mean_size": 9.0}}}, {"quantity": "C 1s binding energy from the Fermi level, in eV", "methods_and_checks": ["Plane-wave PAW DFT in VASP 6.6.1, as the difference of total energies with and without a core hole, corrected on a surface for the hole's periodic images. Each functional takes the same structure, which r²SCAN+rVV10 in our DFT code relaxed, mostly from a learned potential's proposal. Each element's binding energies are tied to one measured line, so the functionals' agreement on their size shows little, and it's their changes between members that test them. The runs have a frozen core, and on our test molecules r²SCAN's 2p shifts of Al, Si, P and S were on average 6 to 7% larger than all-electron PySCF's, by up to 0.6 eV, and some metals' were off by as large a share or more. A small shift whose initial- and final-state parts nearly cancel can be off by a larger one. A member with unlike atoms of an element gives the sort that its note names. Unless the quantity names an element, that atom can be of another element from one member to the next, as the one that binds comes first. Outside metals each face has its own zero, its vacuum level, so a change of binding energy between faces includes that of their potentials, and spectra wouldn't show it as it stands. Members can differ in their site and coverage, and their own records have the known errors."], "members": [{"member": "bare C54-TiSi₂(001)", "note": "1s of C in C3H9Si, bonded to 3 H and Si, and to Ti of the surface; its sort is unchecked against measurements", "r²SCAN": 284.58, "RPBE": 284.55, "PBEsol": 284.56}, {"member": "bare NiSi(010), in the setting Pnma, whose b is the shortest axis", "note": "1s of C in C3H9Si, bonded to 3 H and Si; its sort is unchecked against measurements", "r²SCAN": 283.61, "RPBE": 283.66, "PBEsol": 283.63}, {"member": "bare RuAl(110)", "note": "1s of C in CH3, bonded to 3 H, and to 2 Ru of the surface; its sort is unchecked against measurements", "r²SCAN": 283.82, "RPBE": 283.9, "PBEsol": 283.97}], "agreement": {"margin": 0.1, "all methods": {"on_each_member's_sign": {"agree": 3, "disagree": 0}, "on_each_pair's_order": {"agree": 3, "disagree": 0}}, "RPBE against r²SCAN": {"on_each_member's_sign": {"agree": 3, "disagree": 0}, "on_each_pair's_order": {"agree": 3, "disagree": 0}, "mean_difference": 0.0333, "mean_absolute_difference_as_percent_of_the_mean_size": 0.0, "mean_absolute_difference_in_changes_between_members_as_percent_of_their_mean_size": 11.3}, "PBEsol against r²SCAN": {"on_each_member's_sign": {"agree": 3, "disagree": 0}, "on_each_pair's_order": {"agree": 3, "disagree": 0}, "mean_difference": 0.05, "mean_absolute_difference_as_percent_of_the_mean_size": 0.0, "mean_absolute_difference_in_changes_between_members_as_percent_of_their_mean_size": 17.5}}}, {"quantity": "shift from free SiMe3Cl's C bonded to 3 H and Si, in eV", "methods_and_checks": ["Plane-wave PAW DFT in VASP 6.6.1, as the difference of total energies with and without a core hole, corrected on a surface for the hole's periodic images. Each functional takes the same structure, which r²SCAN+rVV10 in our DFT code relaxed, mostly from a learned potential's proposal. Each element's binding energies are tied to one measured line, so the functionals' agreement on their size shows little, and it's their changes between members that test them. The runs have a frozen core, and on our test molecules r²SCAN's 2p shifts of Al, Si, P and S were on average 6 to 7% larger than all-electron PySCF's, by up to 0.6 eV, and some metals' were off by as large a share or more. A small shift whose initial- and final-state parts nearly cancel can be off by a larger one. A member with unlike atoms of an element gives the sort that its note names. Unless the quantity names an element, that atom can be of another element from one member to the next, as the one that binds comes first. Outside metals each face has its own zero, its vacuum level, so a change of binding energy between faces includes that of their potentials, and spectra wouldn't show it as it stands. Members can differ in their site and coverage, and their own records have the known errors."], "members": [{"member": "bare C54-TiSi₂(001)", "note": "1s of C in C3H9Si, bonded to 3 H and Si, and to Ti of the surface; counted from free SiMe3Cl's C bonded to 3 H and Si; its sort is unchecked against measurements", "r²SCAN": -1.8, "RPBE": -1.9, "PBEsol": -1.8}, {"member": "bare NiSi(010), in the setting Pnma, whose b is the shortest axis", "note": "1s of C in C3H9Si, bonded to 3 H and Si; counted from free SiMe3Cl's C bonded to 3 H and Si; its sort is unchecked against measurements", "r²SCAN": -1.82, "RPBE": -1.91, "PBEsol": -1.84}, {"member": "bare RuAl(110)", "note": "1s of C in CH3, bonded to 3 H, and to 2 Ru of the surface; counted from free SiMe3Cl's C bonded to 3 H and Si; its sort is unchecked against measurements", "r²SCAN": -1.58, "RPBE": -1.64, "PBEsol": -1.43}], "agreement": {"margin": 0.1, "all methods": {"on_each_member's_sign": {"agree": 3, "disagree": 0}, "on_each_pair's_order": {"agree": 2, "disagree": 0, "too_close_to_tell": 1}}, "RPBE against r²SCAN": {"on_each_member's_sign": {"agree": 3, "disagree": 0}, "on_each_pair's_order": {"agree": 2, "disagree": 0, "too_close_to_tell": 1}, "mean_difference": -0.0833, "mean_absolute_difference_as_percent_of_the_mean_size": 4.8, "mean_absolute_difference_in_changes_between_members_as_percent_of_their_mean_size": 16.7}, "PBEsol against r²SCAN": {"on_each_member's_sign": {"agree": 3, "disagree": 0}, "on_each_pair's_order": {"agree": 2, "disagree": 0, "too_close_to_tell": 1}, "mean_difference": 0.0433, "mean_absolute_difference_as_percent_of_the_mean_size": 3.3, "mean_absolute_difference_in_changes_between_members_as_percent_of_their_mean_size": 70.8}}}, {"quantity": "shift from the substrate's own line, of a surface atom that the species has changed, in eV", "methods_and_checks": ["Plane-wave PAW DFT in VASP 6.6.1, as the difference of total energies with and without a core hole, corrected on a surface for the hole's periodic images. Each functional takes the same structure, which r²SCAN+rVV10 in our DFT code relaxed, mostly from a learned potential's proposal. Each element's binding energies are tied to one measured line, so the functionals' agreement on their size shows little, and it's their changes between members that test them. The runs have a frozen core, and on our test molecules r²SCAN's 2p shifts of Al, Si, P and S were on average 6 to 7% larger than all-electron PySCF's, by up to 0.6 eV, and some metals' were off by as large a share or more. A small shift whose initial- and final-state parts nearly cancel can be off by a larger one. A member with unlike atoms of an element gives the sort that its note names. Unless the quantity names an element, that atom can be of another element from one member to the next, as the one that binds comes first. Outside metals each face has its own zero, its vacuum level, so a change of binding energy between faces includes that of their potentials, and spectra wouldn't show it as it stands. Members can differ in their site and coverage, and their own records have the known errors."], "members": [{"member": "bare C54-TiSi₂(001)", "note": "2p3/2 of surface Ti bonded to 8 Si, and to Cl of the species; its sort is unchecked against measurements", "r²SCAN": 0.94, "RPBE": 0.87, "PBEsol": 0.87}, {"member": "bare NiSi(010), in the setting Pnma, whose b is the shortest axis", "note": "2p3/2 of surface Si bonded to 4 Ni and Si, and to Cl of the species; its sort is unchecked against measurements", "r²SCAN": 0.29, "RPBE": 0.23, "PBEsol": 0.25}, {"member": "bare RuAl(110)", "note": "3d5/2 of surface Ru bonded to 6 Al and 4 Ru, and to C and Si of the species; its sort is unchecked against measurements", "r²SCAN": 0.46, "RPBE": 0.43, "PBEsol": 0.41}], "agreement": {"margin": 0.1, "all methods": {"on_each_member's_sign": {"agree": 3, "disagree": 0}, "on_each_pair's_order": {"agree": 3, "disagree": 0}}, "RPBE against r²SCAN": {"on_each_member's_sign": {"agree": 3, "disagree": 0}, "on_each_pair's_order": {"agree": 3, "disagree": 0}, "mean_difference": -0.0533, "mean_absolute_difference_as_percent_of_the_mean_size": 9.5, "mean_absolute_difference_in_changes_between_members_as_percent_of_their_mean_size": 6.2}, "PBEsol against r²SCAN": {"on_each_member's_sign": {"agree": 3, "disagree": 0}, "on_each_pair's_order": {"agree": 3, "disagree": 0}, "mean_difference": -0.0533, "mean_absolute_difference_as_percent_of_the_mean_size": 9.5, "mean_absolute_difference_in_changes_between_members_as_percent_of_their_mean_size": 4.6}}}]}